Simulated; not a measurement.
{"formula": "Na4CdP2", "space_group": "R-3m", "property": "phonon spectrum", "method": {"name": "harmonic phonons by finite displacements in r²SCAN+rVV10", "program": "Our DFT code for the forces and phonopy 4.13 for the interpolation, with our own scripts for the force constants and sums", "known_error": "In our tests of r²SCAN on insulators without moments, the highest optical frequency at Γ, without any longitudinal shift, was typically 1.3% from the measured one (91 crystals) and the entropy at 298 K 1.2% (62), with nine in ten within about 6 and 4%, but one soft polar mode was 30% too low."}, "notes": ["The force constants are from frozen waves at 8 distinct wavevectors, on a superlattice that is at least 19 Å across.", "The LO–TO splitting is from Born charges and ε∞ found by perturbation theory in our DFT code with r²SCAN.", "The optical frequencies at Γ are without the shift of the longitudinal modes.", "The sums over the modes are given whether or not the crystal survives to each temperature, and leave out anharmonicity and thermal expansion.", "An instability between the calculated wavevectors could be missed, as could a weak one to a uniform strain.", "The Debye temperature is that of a Debye spectrum with the same mean frequency, and can lie far from the usual one, which rests on the sound waves.", "The dispersion's lines are in the reciprocal axes of the conventional cell, and run from Γ up to the wave that doubles the primitive cell. A point with * is interpolated, which is least sure for the lowest branches, and can make a real mode imaginary. At ζ = 0 the longitudinal modes have their shift for that direction.", "Wavevectors q are in the reciprocal axes of the conventional cell.", "The remaining notes are on the crystal's structure and ground state.", "The gap in r²SCAN+rVV10 is typically 20 to 30% too narrow, by our tests."], "structure": {"cell": {"a": 4.968, "c": 25.486}, "sites": [["Na", "6c", 0, 0, 0.2065], ["Na", "6c", 0, 0, 0.4057], ["Cd", "3a", 0, 0, 0], ["P", "6c", 0, 0, 0.0938]], "relaxed_in": "r²SCAN+rVV10", "starting_structure": "a calculated one from the Materials Project"}, "values": {"has_imaginary_modes": false, "highest_frequency_cm-1": 389, "optical_frequencies_at_gamma_cm-1": [58, 58, 85, 85, 105, 109, 159, 168, 176, 176, 184, 184, 208, 208, 212, 212, 334, 354], "highest_longitudinal_frequency_at_gamma_cm-1": 389, "frequencies_at_zone_boundary_cm-1": {"q = (0, 0, 3/2)": [32, 32, 39, 39, 75, 87, 87, 101, 121, 154, 160, 175, 175, 187, 187, 208, 208, 212, 212, 342, 386], "q = (0, 1/2, 1)": [42, 57, 80, 88, 97, 116, 123, 126, 132, 137, 146, 164, 169, 188, 192, 206, 217, 220, 226, 323, 363], "q = (1/2, 0, 1/2)": [47, 53, 58, 86, 101, 121, 122, 131, 136, 136, 145, 163, 166, 195, 205, 207, 208, 221, 221, 324, 355]}, "dispersion_cm-1": {"(ζ, 0, 0)": {"ζ = 0": [0, 0, 0, 58, 58, 85, 86, 105, 109, 159, 168, 176, 180, 184, 184, 208, 208, 212, 258, 334, 354], "ζ = 3/8*": [47, 51, 56, 87, 97, 104, 118, 132, 137, 142, 158, 164, 167, 176, 181, 216, 217, 221, 234, 326, 354], "ζ = 3/4": [50, 54, 60, 73, 92, 94, 104, 119, 131, 148, 158, 158, 171, 172, 177, 215, 218, 219, 236, 330, 371], "ζ = 9/8*": [33, 44, 56, 61, 71, 87, 88, 110, 117, 155, 158, 172, 176, 179, 182, 210, 213, 216, 225, 337, 381], "ζ = 3/2": [42, 57, 80, 88, 97, 116, 123, 126, 132, 137, 146, 164, 169, 188, 192, 206, 217, 220, 226, 323, 363]}, "(ζ, ζ, 0)": {"ζ = 0": [0, 0, 0, 58, 58, 85, 86, 105, 109, 159, 168, 176, 180, 184, 184, 208, 208, 212, 258, 334, 354], "ζ = 1/6*": [40, 50, 52, 88, 91, 99, 101, 127, 140, 148, 157, 165, 168, 168, 178, 215, 217, 223, 245, 328, 354], "ζ = 1/4": [51, 51, 59, 88, 96, 117, 122, 130, 135, 148, 159, 162, 169, 183, 184, 212, 213, 216, 232, 324, 354], "ζ = 1/3*": [48, 53, 71, 90, 96, 120, 122, 137, 138, 139, 160, 163, 167, 196, 200, 203, 211, 215, 219, 322, 357], "ζ = 1/2": [42, 57, 80, 88, 97, 116, 123, 126, 132, 137, 146, 164, 169, 188, 192, 206, 217, 220, 226, 323, 363]}, "(0, 0, ζ)": {"ζ = 0": [0, 0, 0, 58, 58, 85, 85, 105, 113, 159, 176, 176, 184, 184, 184, 208, 208, 212, 212, 334, 389], "ζ = 3/8*": [8, 8, 26, 56, 56, 85, 85, 105, 114, 159, 176, 176, 180, 185, 185, 208, 208, 212, 212, 335, 389], "ζ = 3/4*": [17, 17, 49, 51, 51, 86, 86, 104, 116, 159, 172, 176, 176, 186, 186, 208, 208, 212, 212, 338, 388], "ζ = 9/8*": [26, 26, 45, 45, 67, 87, 87, 102, 119, 158, 162, 175, 175, 186, 186, 208, 208, 212, 212, 341, 386], "ζ = 3/2": [32, 32, 39, 39, 75, 87, 87, 101, 121, 154, 160, 175, 175, 187, 187, 208, 208, 212, 212, 342, 386]}}, "density_of_states": {"bin_width_cm-1": 20, "percent_of_modes": [0, 1, 10, 4, 11, 6, 10, 9, 14, 5, 12, 6, 1, 0, 0, 0, 5, 2, 2, 0]}, "mean_frequency_cm-1": 161, "mean_frequency_by_element_cm-1": {"Na": 150, "Cd": 95, "P": 215}, "debye_temperature_of_the_mean_frequency_K": 308, "widest_gap_cm-1": 64, "branch_groups": [{"branches": 19, "range_cm-1": [0, 258], "kinetic_energy_percent": {"Na": 63, "P": 23, "Cd": 14}}, {"branches": 1, "range_cm-1": [322, 342], "kinetic_energy_percent": {"P": 97}}, {"branches": 1, "range_cm-1": [354, 389], "kinetic_energy_percent": {"P": 70, "Cd": 28}}], "zero_point_energy_meV_per_atom": 29.9, "vibrational_free_energy_meV_per_atom": {"50 K": 29, "100 K": 25, "200 K": 4, "298 K": -28, "600 K": -168, "1000 K": -414}, "vibrational_entropy_J_per_K_mol_atoms": {"50 K": 4.4, "100 K": 12.9, "200 K": 26.4, "298 K": 35.5, "600 K": 52.4, "1000 K": 65.0}, "isochoric_heat_capacity_J_per_K_mol_atoms": {"50 K": 8.1, "100 K": 16.3, "200 K": 21.9, "298 K": 23.5, "600 K": 24.6, "1000 K": 24.8}, "isochoric_specific_heat_at_298_K_J_per_g_K": 0.617, "mean_on_site_force_constant_N_per_m": {"Na": 34, "Cd": 114, "P": 100}, "rms_displacement_along_one_axis_at_298_K_Å": {"Na": 0.157, "Cd": 0.141, "P": 0.12}, "rms_displacement_along_one_axis_at_0_K_Å": {"Na": 0.076, "Cd": 0.049, "P": 0.058}, "rms_displacement_by_axis_at_298_K_Å": {"Na": {"c": 0.182, "perpendicular to c": 0.143}, "Cd": {"c": 0.11, "perpendicular to c": 0.153}, "P": {"c": 0.112, "perpendicular to c": 0.124}}}, "ground_state": {"method": "r²SCAN+rVV10", "program": "our DFT code", "energy_above_hull_meV_per_atom": 19, "magnetic_order": "none"}, "repeats": [{"of": "harmonic phonons", "report": ["VASP repeated the harmonic phonons with r²SCAN+rVV10, on our DFT code's structure, at all its wavevectors. The Born charges and ε∞ are our DFT code's.", "Stability of the harmonic phonons in r²SCAN+rVV10: no mode is imaginary at the wavevectors that were calculated, and the interpolation finds none between them, though it can miss a weak instability to a uniform strain.", "At Γ the optical modes are at 60 (×2), 85 (×2), 106, 110, 153, 168, 177 (×2), 185 (×2), 210 (×2), 212 (×2), 334 and 354 cm⁻¹. That is without the field of a longitudinal wave, with which the highest is 389 cm⁻¹. No mode elsewhere is higher.", "On the zone's boundary, where a wave doubles the cell, the lowest mode at each point is 29 cm⁻¹ at q = (0, 0, 3/2), 44 cm⁻¹ at q = (0, 1/2, 1) and 45 cm⁻¹ at q = (1/2, 0, 1/2). The softest has 57% of its kinetic energy on Na and 43% on P, and moves the atoms mostly perpendicular to c. Here q is in the reciprocal axes of the conventional cell.", "Branches, with each element's share of their kinetic energy: 19 from 0 to 259 cm⁻¹ (63% Na, 23% P, 14% Cd); 1 from 322 to 342 cm⁻¹ (97% P); 1 from 354 to 389 cm⁻¹ (70% P, 28% Cd). The widest gap between them spans 63 cm⁻¹. The lowest gap runs from 259 to 322 cm⁻¹, and the frequency of its upper edge is 1.24 times that of its lower edge.", "The mean frequency is 161 cm⁻¹. By element it is 151 for Na, 95 for Cd and 215 for P. At 298 K the root-mean-square displacement along one axis, averaged over all directions, is 0.157 Å for Na, 0.141 Å for Cd and 0.121 Å for P.", "The zero-point energy is 30.0 meV per atom, and the vibrational free energy, with it, is −28 meV per atom at 298 K, −168 at 600 K and −413 at 1000 K. At 298 K the entropy is 35.5 and the heat capacity at constant volume 23.5 J/(K·mol of atoms), which is 94% of 3R. These leave out anharmonicity and thermal expansion.", "For this check both codes moved the atoms by about 0.025 Å, and not the first run's 0.003, so our test by energy that the electrons kept their state is looser. VASP's energy at rest isn't tested, since the codes' energies can't be compared.", "VASP repeated the forces on our DFT code's structure."], "run_times": {"this_calculation": ["Our DFT code, r²SCAN+rVV10 single point, 54 runs: from 6 s (7 atoms, 256 k-points) to 96 s (28 atoms, 64 k-points) on 16 vCPUs, summing to 31 min.", "phonopy, phonon spectrum and thermal properties from given force constants (7 atoms): 2 s on 4 vCPUs (Intel Xeon)."]}}], "notes_on_the_results": {"notes": ["The zone's boundary is listed only where a wave doubles the cell. The softest mode there has 56% of its kinetic energy on Na and 44% on P, and moves the atoms mostly perpendicular to c."]}, "run_times": {"this_property": ["Our DFT code, r²SCAN+rVV10 single point (7 atoms, 256 k-points): 15 s on 4 vCPUs (Intel Xeon).", "Our DFT code, r²SCAN+rVV10 single point, 54 runs: from 9 s (14 atoms, 128 k-points) to 67 s (28 atoms, 64 k-points) on 16 vCPUs, summing to 29 min.", "Our DFT code, r²SCAN DFPT permittivity and Born charges with their ground state (7 atoms, 196 k-points, further k-points of its own for the field's response): 14 s on 16 vCPUs (AMD EPYC).", "phonopy, phonon spectrum and thermal properties from given force constants (7 atoms): 2 s on 4 vCPUs (AMD EPYC).", "phonopy, phonon density of states from given force constants (7 atoms): 2 s on 4 vCPUs (AMD EPYC).", "phonopy, phonon dispersion from given force constants (7 atoms): 1 s on 4 vCPUs (AMD EPYC).", "Together these used 7.7 vCPU-hours."]}}